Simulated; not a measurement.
{"formula": "Ti8FeCo2", "space_group": "C2/m", "property": "orbital make-up of the electronic states", "method": {"name": "r²SCAN, with Löwdin's projections of the states", "program": "our DFT code", "known_error": "In our tests on 61 crystals, our DFT code and VASP agreed within 0.05 eV on a centre and 1 point on a share nine times in ten, but another choice of orbitals often changes a share by 10 to 60% of itself, and typically moves a centre by 0.1 eV, or by 0.3 for an early metal's d and 0.7 for a metal's p."}, "notes": ["Our DFT code projects the states on free atoms' orbitals, made orthogonal by Löwdin's method, and our own script averages over energy, so counts and shares are approximate.", "A shell's centre is the mean energy of the middle 80% of its filled states, over all its element's atoms, and its marks are the means around their 10% and 90% points. Its count includes its share of the bonds, so a formally empty shell has one too.", "Energies are from the Fermi level, and states are counted down to −12 eV, or −17 for Ti 3d. A shell may have gaps between its marks, so its centre is a mean and needn't be a level. Weight in a distant band can pull a mark far out, and the centre too.", "Densities of states are of both spins, and are converged to about 5%, except beside narrow peaks and in dips. Those at the Fermi level are averaged over about 0.1 eV, so beside a steep edge they take in its tail.", "The rest of the states lies in shells that aren't named, such as most elements' outer s, or in no orbital, as between the atoms. Most metals' empty p shells aren't projected on, so their neighbours' counts and shares take in part of that weight.", "The remaining notes are on the crystal's structure and ground state.", "r²SCAN puts the magnetic metals Cr, Fe and Co too low in energy beside many of their compounds, so one that has been made can seem unstable, most of all where that element is among its competing phases."], "structure": {"cell": {"a": 14.026, "b": 4.337, "c": 5.521, "beta": 100.25}, "sites": [["Ti", "4i", 0.0896, 0, 0.4451], ["Ti", "4i", 0.1671, 0, 0.9603], ["Ti", "4i", 0.3137, 0, 0.6849], ["Ti", "4i", 0.4652, 0, 0.2472], ["Fe", "2a", 0, 0, 0], ["Co", "4i", 0.2923, 0, 0.2714]], "relaxed_in": "r²SCAN", "starting_structure": "a calculated one from the Alexandria database"}, "values": {"filled_shells": {"Ti 3d": {"electrons_per_atom": 3.0, "centre_eV": -1.75, "lower_mark_eV": -3.3, "upper_mark_eV": -0.4}, "Fe 3d": {"electrons_per_atom": 7.0, "centre_eV": -1.99, "lower_mark_eV": -2.8, "upper_mark_eV": -1.2}, "Co 3d": {"electrons_per_atom": 7.9, "centre_eV": -2.23, "lower_mark_eV": -3.2, "upper_mark_eV": -1.1}}, "states_at_the_fermi_level_per_eV_per_atom": 0.59, "mean_states_per_eV_per_atom_in_ranges_from_the_fermi_level": {"−1.5 to 0 eV": 0.96, "−0.3 to 0 eV": 0.78, "0 to 0.3 eV": 0.62, "0 to 1.5 eV": 1.42}, "shares_at_the_fermi_level_percent": {"Ti 3d": 69, "Co 3d": 11, "Fe 3d": 4, "the rest": 16}, "states_at_the_fermi_level_per_eV_per_atom_of_its_element": {"Ti 3d": 0.56, "Fe 3d": 0.24, "Co 3d": 0.34}}, "ground_state": {"method": "r²SCAN", "program": "our DFT code", "energy_above_hull_meV_per_atom": 80, "magnetic_order": "none"}, "notes_on_the_results": {"notes": ["Within 1.5 eV of the Fermi level the density of states, per eV and atom and averaged over about 0.1 eV, is highest (2.03) at +1.10 eV. Within 1.5 eV of the Fermi level it is lowest (0.53) at +0.10 eV."]}, "run_times": {"this_property": ["Our DFT code, r²SCAN single point with density of states (11 atoms, 567 k-points, 3,072-point k-mesh for the density of states): 85 s on 16 vCPUs (AMD EPYC)."]}}